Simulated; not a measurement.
{"formula": "Ni2IrB", "space_group": "Cmcm", "property": "magnetic ground state among collinear orders", "method": {"name": "r²SCAN", "program": "dft", "known_error": "On metals of V to Ni other than oxides and halides in our tests, it told rightly whether a magnet has a net moment or is an antiferromagnet in 82 of 96, made strong magnets' net moments 14% too large on average, and gave moments to 13 of 22 that have no magnetic order. Its competing phases and elements may have used any of our builds. Put on one zero, their energies agreed within 0.13 meV per atom in nine of ten, but about one magnetic run in fifty ended in another state."}, "notes": ["The moments are spins alone, and a site's is that within a sphere whose radius is about 0.4 of its atom's shortest bond.", "The values with spin–orbit coupling rest on a further run, with no atom moved and the spins started along c. All the others leave it out.", "Moments that are too large can reverse the polarisation's sign, as they do in iron.", "In our tests r²SCAN made most magnetic metals' net moments too large, a few by over half. A weak moment can be several times too large, and even a large one may not be real."], "caution": "Some of these results are doubtful; see the notes after them.", "structure": {"cell": {"a": 2.838, "b": 8.2, "c": 7.009}, "sites": [["Ni", "8f", 0, 0.1399, 0.0658], ["Ir", "4c", 0, 0.4226, 0.25], ["B", "4c", 0, 0.7247, 0.25]], "relaxed_in": "r²SCAN", "starting_structure": "a calculated one from the Alexandria database"}, "values": {"magnetic_order": "ferromagnetic", "kind_of_order_is_decided_in_this_method": false, "net_moment_μB_per_formula_unit": 0.67, "magnetisation_T": 0.19, "site_moments_μB": {"Ni": 0.25, "Ir": 0.19}, "spin_polarisation_at_fermi_level_percent": -36, "with_spin_orbit": {"sizes_of_spin_moments_μB": {"Ni": 0.19, "Ir": 0.15}, "net_spin_moment_μB_per_formula_unit": 0.52}, "without_it_on_the_same_k_points": {"sizes_of_spin_moments_μB": {"Ni": 0.26, "Ir": 0.2}, "net_spin_moment_μB_per_formula_unit": 0.69}, "list_of_orders": [{"order": "parallel spins", "energy_meV_per_magnetic_atom": 0}, {"order": "no moments", "energy_meV_per_magnetic_atom": 1.9}]}, "ground_state": {"method": "r²SCAN", "program": "dft", "energy_above_hull_meV_per_atom": 38}, "notes_on_the_results": {"notes": ["By their coarse meshes of k-points, the list's energies can be several meV off.", "The polarisation is averaged over about 0.1 eV, and is negative since it favours the minority spin.", "The magnetic order is undecided, since the lowest states are too close to rank with confidence. One of them has no moments, and the values are for another. DFT often gives a metal weak moments that the real one lacks, so this one's may not be real.", "This is the lowest state found from 23 collinear starts. The list's distances and energies, per Ni or Ir atom, are from rougher runs with fewer k-points, on the structure relaxed from parallel spins. With the two compared states relaxed and with the full k-points, the best other state lies 2.4 meV per Ni or Ir atom higher."]}}